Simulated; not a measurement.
{"title": "GaCl₃ leaving (*Cl)(*PCl)GaCl₂, on bare GaP(110) (after 3 Cl₂)", "sort": "desorption of a product", "process": "chemical etching, by neutral molecules or atoms in a vacuum, with no ions, light or solvent", "equation": "(*Cl)(*PCl)GaCl₂ → the surface without it + GaCl₃(g)", "notation": "A star marks an atom that is bound to the rest of the solid, a dot a dangling bond, and (g) one molecule or atom in the gas.", "surface": "bare GaP(110). The surface had already been through *Ga + *P + Cl₂(g) → *Ga–Cl + *P–Cl. Then came *GaCl + *P + Cl₂(g) → *GaCl–Cl + *P–Cl. Then came *GaCl₂ + *P + Cl₂(g) → *GaCl₂–Cl + *P–Cl. Each earlier step gave the lowest such product that a search found, whatever its barrier.", "series": [{"series": "A surface atom desorbs with its end groups (the earlier steps: 3 × Cl₂ on one cation; what leaves with it: Cl₃)", "what_changes": "the surface and its site", "here": "bare GaP(110); Ga"}, {"series": "A surface atom desorbs with its end groups (the surface: bare GaP(110); the earlier steps: 3 × X₂ on one Ga; what leaves with it: X₃; the atom: Ga)", "what_changes": "the halogen X", "here": "Cl"}], "method": {"slab": "The slab was cut from the bulk crystal, with 5 atomic layers and a bare, relaxed back. The lowest 2 are held. For this record DFT relaxed all but the 24 held atoms of the slab's 66 (Ga₃₀P₃₀Cl₆), in a periodic cell of 11.53 by 10.87 Å at 90° (1.25 nm²) that is 25 Å high.", "dft": "Plane-wave PAW DFT, with a cutoff of 510 eV (around which the plane waves fade out), a 2×2 mesh of k-points shifted from Γ by 0.5 and 0.5 of a step, Gaussian smearing of 0.01 eV and a dipole correction. Each gas is one molecule in a box, at the same cutoff. Structures were converged on r²SCAN+rVV10's own forces, to 0.03 eV/Å unless a doubt says otherwise, by our optimiser, in which a learned potential only chooses the next point. Each energy is then a single point with a search for lower electronic states, magnetic ones included. The values in HSE06-D3(BJ), rev-vdW-DF2, RPBE and ωB97M-V are such single points on r²SCAN+rVV10's structures, and not those methods' own minima or saddles. RPBE has no dispersion term, so can put a state that dispersion binds, as it does a large adsorbed molecule, far too high.", "search": "Paths were searched with the potential PET-MAD (PET-MAD-S 1.6, learned from r²SCAN without spin), with D3(BJ) added. From 1 choice of reacting atoms it relaxed 80 poses with the bonds half made, tried to climb from 4 of them to saddles, and drove the bonds from 10 other starts, and found 10 paths, repeats included. One of the lowest paths was then tried in DFT. A lower path, or another reaction altogether, may exist. Beside those counts, a second search from 23 new starts, with another learned potential, offered DFT no further path. The lowest product was also sought by a second search, from new starts.", "zero_point_terms": "They are harmonic, from the vibrations of 10 atoms at and around the reacting bonds, with all the others held.", "warnings": "The optimiser's points go through the program's interface for dynamics, which can warn of a trajectory's energy whenever the search jumps to an unrelated structure. A real change of electronic state at a given structure shows against its single point, and is then listed as a doubt."}, "known_errors": ["This sort of step hasn't been checked against measurements. Where 17 saddles from the same search were set against experiments, mostly for small molecules on silicon and metals, r²SCAN+rVV10's energy from the gas was off by 0.38 eV on average (70% of their mean size), and too low in 16.", "In a random 44 steps with a whole barrier, a harder search from another seed moved that by a mean 0.04 eV (3%), and lowered no highest saddle by over 0.05 eV, but in two it found only a barrier 0.3 or 0.5 eV (5 or 48%) higher. Of eight with a partial or stray path, it lowered one by 1.05 eV (75% of those barriers' mean). Of 11 with no barrier, it gave a saddle in one. ", "Energies are electronic ones, extrapolated to no smearing, with no zero-point, thermal or entropy terms and no spin–orbit coupling. They hold for this slab and coverage, and the slab's size wasn't varied for this case.", "A surface that earlier steps prepared may not be in its lowest form. "], "reacting_bonds": {"mechanism_searched": "The reacting Ga atom and its Cl₃ are drawn away from every atom that holds them. They may rest on others before they desorb.", "site_and_mechanism": "directly", "bonds_to_break": ["Ga49–P59", "Cl65–Ga53"]}, "outcome": "No saddle was found. The atoms were dragged into the product's bonding, and fell out of it when they were let go. So as far as it was followed, the step needs only the rise to the products apart. The rest of the way to the gas wasn't calculated.", "values": [{"quantity": "rise with no saddle", "definition": "The energy of the products apart less that of the surface before the step. r²SCAN+rVV10 found no saddle on the way. The other methods didn't test for one.", "eV": {"r²SCAN+rVV10": 1.26, "HSE06-D3(BJ)": 1.47, "rev-vdW-DF2": 1.03, "RPBE": -0.1, "ωB97M-V": 1.26}, "agreement": "The slab's 4 methods with dispersion span 0.44 eV, or 35% of r²SCAN+rVV10's value. RPBE, without dispersion, has the opposite sign to r²SCAN+rVV10.", "zero_point_term_to_add_eV": {"r²SCAN+rVV10": -0.04}}, {"quantity": "largest rise", "definition": "Each method's own largest rise from one state to a later one, between the reactants and the products, among the states that it calculated. In r²SCAN+rVV10 it's from the surface before the step to the products apart.", "eV": {"r²SCAN+rVV10": 1.26, "HSE06-D3(BJ)": 1.47, "rev-vdW-DF2": 1.03, "RPBE": 0.0, "ωB97M-V": 1.26}, "agreement": "The slab's 4 methods with dispersion span 0.44 eV, or 35% of r²SCAN+rVV10's value.", "zero_point_term_to_add_eV": {"r²SCAN+rVV10": -0.04}}, {"quantity": "reaction energy", "definition": "The energy of the products apart less that of the surface before the step. It's negative where the step releases energy. The surface after is the lowest of 2 relaxed forms.", "eV": {"r²SCAN+rVV10": 1.26, "HSE06-D3(BJ)": 1.47, "rev-vdW-DF2": 1.03, "RPBE": -0.1, "ωB97M-V": 1.26}, "agreement": "The slab's 4 methods with dispersion agree on the sign, and span 0.44 eV, or 35% of r²SCAN+rVV10's value. RPBE, without dispersion, has the opposite sign to r²SCAN+rVV10.", "zero_point_term_to_add_eV": {"r²SCAN+rVV10": -0.04}}], "notes": ["A separate search over sites and conformers found no product of this equation alone that lies more than 0.05 eV below this path's."], "states": {"about": "All of these are r²SCAN+rVV10's, unless a key names another method. An atom's number is its place in the cell, and a bonded neighbour is any atom within about 1.3 times the sum of the covalent radii, which at a saddle can be a mere contact. Energies count from the surface before the step, with any arriving gas far away. A slab's gap and edges are those of the whole thin slab at its k-points, surface states and underside included, so they aren't the material's own. Those points omit Γ, so they can overstate even the slab's gap, and serve only to compare states. Where a molecule has no bound empty level, its LUMO is a state of its box. The dipole is the whole cell's, and is positive where its positive end is on top.", "in_order": [{"state": "the surface before the step", "is": "a minimum", "energy_eV": 0.0, "lengths_Å": {"Ga49–P59": 2.4, "Cl65–Ga53": 2.38}, "bonded_neighbours_Å": {"Ga49": "Cl63 2.13, Cl61 2.14, Cl65 2.39, P59 2.40", "Ga53": "P57 2.30, P47 2.36, P59 2.38, Cl65 2.38", "P59": "Cl64 2.10, Ga38 2.38, Ga53 2.38, Ga49 2.40", "Cl65": "Ga53 2.38, Ga49 2.39"}, "bader_charges_e": {"Ga49": 1.48, "Ga53": 0.99, "P59": -0.12, "Cl65": -0.59}, "gap_eV": {"r²SCAN+rVV10": 1.88, "HSE06-D3(BJ)": 2.32}, "band_edges_from_the_vacuum_eV": {"r²SCAN+rVV10": {"highest_filled": -6.41, "lowest_empty": -4.54}, "HSE06-D3(BJ)": {"highest_filled": -6.7, "lowest_empty": -4.38}}, "dipole_e_Å": -0.39}, {"state": "the path's start", "is": "a minimum", "energy_eV": 0.0, "lengths_Å": {"Ga49–P59": 2.4, "Cl65–Ga53": 2.37}}, {"state": "the path's end", "is": "no minimum, but the point to which the atoms were dragged", "energy_eV": 0.91, "lengths_Å": {"Ga49–P59": 4.18, "Cl65–Ga53": 4.72}}, {"state": "the surface after the step", "is": "a minimum", "bonded_neighbours_Å": {"Ga53": "P57 2.29, P59 2.32, P47 2.33", "P59": "Cl64 2.14, Ga53 2.32, Ga38 2.37"}, "bader_charges_e": {"Ga53": 0.81, "P59": -0.02}, "gap_eV": {"r²SCAN+rVV10": 1.86, "HSE06-D3(BJ)": 2.3}, "band_edges_from_the_vacuum_eV": {"r²SCAN+rVV10": {"highest_filled": -5.88, "lowest_empty": -4.02}, "HSE06-D3(BJ)": {"highest_filled": -6.14, "lowest_empty": -3.84}}, "dipole_e_Å": -0.02}, {"state": "the leaving gas", "is": "a molecule of GaCl₃", "bonded_neighbours_Å": {"Ga49": "Cl63 2.10, Cl65 2.10, Cl61 2.10", "Cl65": "Ga49 2.10"}, "bader_charges_e": {"Ga49": 1.61, "Cl65": -0.54}, "homo_lumo_gap_eV": {"r²SCAN+rVV10": 5.66, "HSE06-D3(BJ)": 6.6}}]}, "structures": {"about": "Positions in Å of the reacting groups and the atoms that hold them, with the vacuum along +z. The minima and saddles are r²SCAN+rVV10's. The slab is periodic in its plane, so two bonded atoms may be printed a cell apart.", "the path's start": "Ga38 1.99 2.75 11.85; P47 -0.02 -1.33 12.06; Ga49 2.58 0.38 15.78; Ga53 -0.22 0.27 13.78; P57 -2.04 1.62 14.15; P59 1.72 1.65 13.94; Cl61 4.01 -1.20 15.72; Cl63 2.79 1.60 17.52; Cl64 1.02 3.26 15.11; Cl65 0.44 -0.68 15.86", "the surface after the step": "Ga38 1.93 2.63 11.97; P47 0.00 -1.36 12.00; Ga53 -0.07 0.43 13.49; P57 -1.93 1.59 14.14; P59 1.97 1.43 14.01; Cl64 1.26 3.08 15.17"}, "run_times": ["search for the lowest product with the learned potential PET-MAD and D3(BJ), 4 runs (62 to 66 atoms): 67 to 171 s each on 16 vCPUs (AMD EPYC, Intel Xeon).", "r²SCAN+rVV10 relaxation, with the learned potential PET-MAD choosing the steps, 10 runs (60 to 66 atoms): 44 to 94 s each on 16 vCPUs (AMD EPYC, Intel Xeon).", "r²SCAN+rVV10 single point, with a search for lower electronic states, 13 runs (60 to 66 atoms): 82 to 204 s each on 16 vCPUs (AMD EPYC, Intel Xeon).", "r²SCAN+rVV10 relaxation of a molecule in the DFT code, with the learned potential PET-MAD choosing the steps, 3 runs (2 to 4 atoms): 10 to 54 s each on 8 vCPUs (AMD EPYC, Intel Xeon).", "r²SCAN+rVV10 single point of a molecule in the DFT code, with a search for lower electronic states, 3 runs (2 to 4 atoms): 13 to 53 s each on 8 vCPUs (AMD EPYC, AMD EPYC 9755, Intel Xeon).", "relaxations with the learned potential PET-MAD and D3(BJ) (66 atoms): 49 s on 8 vCPUs (Intel Xeon).", "search for the step's paths with the learned potential PET-MAD and D3(BJ) (66 atoms): 290 s on 16 vCPUs (AMD EPYC).", "starts for a second search with the learned potential PET-MAD and D3(BJ) (66 atoms): 63 s on 8 vCPUs (Intel Xeon).", "searches for saddles and their ends with a learned potential, and not DFT (66 atoms): 17 s on one shared H100.", "r²SCAN+rVV10 search for saddles and their ends in the DFT code, with the learned potential PET-MAD choosing the steps (66 atoms): 1,194 s on 16 vCPUs (Intel Xeon).", "first guesses at the step's saddles with the learned potential PET-MAD and D3(BJ) (66 atoms): 138 s on 16 vCPUs (AMD EPYC).", "relaxations with a learned potential, and not DFT (62 atoms): 3 s on one shared H100.", "checks of the proposed structures with the learned potential PET-MAD and D3(BJ) (66 atoms): 28 s on 8 vCPUs (Intel Xeon).", "rev-vdW-DF2 single point of a molecule in the DFT code, with a search for lower electronic states (4 atoms): 27 s on 8 vCPUs (Intel Xeon).", "RPBE single point of a molecule in the DFT code, with a search for lower electronic states (4 atoms): 18 s on 8 vCPUs (Intel Xeon).", "HSE06-D3(BJ) single point of a molecule in the DFT code, with a search for lower electronic states (4 atoms): 35 s on 8 vCPUs (Intel Xeon).", "ωB97M-V single point of a molecule in the DFT code, with a search for lower electronic states (4 atoms): 52 s on 8 vCPUs (AMD EPYC 9755).", "rev-vdW-DF2 single point, with a search for lower electronic states, 2 runs (62 to 66 atoms): 81 to 121 s each on 16 vCPUs (Intel Xeon).", "RPBE single point, with a search for lower electronic states, 2 runs (62 to 66 atoms): 62 to 82 s each on 16 vCPUs (Intel Xeon, Intel Xeon 6975P-C).", "HSE06-D3(BJ) single point, with a search for lower electronic states, 2 runs (62 to 66 atoms): 23 to 25 s each on one H100.", "ωB97M-V single point, with a search for lower electronic states, 2 runs (62 to 66 atoms): 38 to 45 s each on one H100.", "r²SCAN+rVV10 force constants by finite differences in the DFT code, 2 runs (62 to 66 atoms): 525 to 747 s each on 16 vCPUs (AMD EPYC, Intel Xeon).", "r²SCAN+rVV10 force constants by finite differences in the DFT code (4 atoms): 83 s on 8 vCPUs (AMD EPYC 9755)."]}